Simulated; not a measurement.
{"property": "migration barrier, by several methods", "host": "GeO2", "host_structure": "rutile", "defect": "interstitial Li", "charge": 1, "unpaired_electrons": 0, "definition": "The highest point of the lowest path that was found on which the guest can travel without end in at least one direction, counted from the defect's lowest form (a form is a relaxed local minimum), at a fixed charge and spin. As for diffusion in equilibrium, the path needn't pass through that form, though a guest that starts there has to get out of it first. The guest may take a host atom's site while that atom stays beside it (within 3.3 Å for the lowest form, unless the path has a lower one, and about 4.7 Å on the way, or 0.3 Å more in the larger cell). It leaves out the energy to form the defect, and any trapping at others. That path is r²SCAN's, for travel along [0 0 1]. Only this charge was tried. It needn't be the stable one at a given Fermi level.", "in_every_method": "The structures are r²SCAN's, in fixed supercells on the host's r²SCAN lattice, and the other methods' values are at those. A method shares the doubts of those that it builds on. There is no zero-point, thermal or spin–orbit term, and the two functionals have no added dispersion term. The values are for supercells with no spin polarisation, and a state with opposite moments on two parts of the defect can be lower. A charged cell has a uniform background, and no correction, which would nearly cancel in a barrier.", "check_against_measurements": "The only measured barriers of interstitials in oxides were of H, Li and He in TiO₂, SnO₂ and In₂O₃. The methods agreed far better with each other than with those. The search can miss a lower form or path, which no later method would mend, and a measured barrier can include trapping or be along a harder direction.", "methods": [{"method": "r²SCAN", "program": "dft", "how": "Plane-wave PAW DFT, on the host's r²SCAN lattice, with the supercell fixed and all atoms free. Forms were relaxed from many starts and joined by climbing-image elastic bands, in r²SCAN at 420 eV, in 96 sites with one mean-value k-point. The search then went on from its low forms and hops in 288 sites with one mean-value k-point. In all it took 40 relaxations and 24 bands in r²SCAN. r²SCAN's barrier is from single points on the deciding structures, at 520 eV with 2×2×2 k-points. Those runs were made earlier, and aren't among the times below.", "known_error": "It missed 5 measured barriers in oxides by 0.42 eV on average (at worst 1.16 too low).", "barrier_eV": 0.0}, {"method": "HSE06", "program": "dft", "how": "r²SCAN's value, plus the change from r²SCAN to HSE06 in self-consistent single points, in 96 sites at 520 eV with one mean-value k-point.", "known_error": "It missed 5 measured barriers in oxides by 0.44 eV on average (at worst 1.17 too low).", "barrier_eV": 0.01}, {"method": "RPA+ on r²SCAN's orbitals", "program": "dft", "how": "r²SCAN's value, plus the change from r²SCAN to exact exchange with random-phase correlation and a local short-range correction, evaluated once on r²SCAN's orbitals. That is for the whole cell of 96 sites at 500 eV, without the cores' correlation, at the one k-point (½, ½, 0).", "known_error": "It missed 5 measured barriers in oxides by 0.47 eV on average (at worst 1.16 too low). Another k-point moved its change by up to 0.24 eV in a test with a small gap, and by 0.03 or less in four others.", "doubts": ["Some of these results are doubtful; see the notes after them."], "barrier_eV": 0.0, "each_run_with_its_scf": ["26.3 minutes on 32 vCPUs, with 27 GiB", "27.7 minutes on 32 vCPUs, with 27 GiB"], "notes_on_the_results": {"doubts": ["In this method r²SCAN's two structures are level within 0.03 eV, so they probably aren't its own minimum and saddle, and its own barrier may be higher."]}}, {"method": "RPA+ on HSE06's orbitals", "program": "dft", "how": "HSE06's value, plus the change from HSE06 to exact exchange with random-phase correlation and a local short-range correction, evaluated once on HSE06's orbitals. That is for the whole cell of 96 sites at 500 eV, without the cores' correlation, at the one k-point (½, ½, 0).", "known_error": "It missed 5 measured barriers in oxides by 0.47 eV on average (at worst 1.16 too low). Other k-points moved its change by up to 0.05 eV in five hops in Si and Ge.", "doubts": ["Some of these results are doubtful; see the notes after them."], "barrier_eV": 0.01, "each_run_with_its_scf": ["30.1 minutes on 32 vCPUs, with 39 GiB", "33.4 minutes on 32 vCPUs, with 39 GiB"], "notes_on_the_results": {"doubts": ["In this method r²SCAN's two structures are level within 0.03 eV, so they probably aren't its own minimum and saddle, and its own barrier may be higher."]}}, {"method": "CCSD(T) embedded in RPA+", "program": "dft", "how": "The value in RPA+ on HSE06's orbitals, plus the change when coupled cluster with singles, doubles and perturbative triples replaces it for 50 electrons on and around 1 Li and 6 O, in the same cell and at the same k-point. It keeps about 8 to 11 virtual natural orbitals for each occupied one, with an MP2 correction for more. The rest of the crystal stays in RPA+.", "known_error": "It missed 5 measured barriers in oxides by 0.46 eV on average (at worst 1.13 too low). A larger region or more virtual orbitals moved it by up to 0.03 eV in five simple closed-shell hops.", "doubts": ["Some of these results are doubtful; see the notes after them."], "barrier_eV": 0.01, "each_run_with_its_scf_and_rpa": ["71.6 minutes on 32 vCPUs, with 39 GiB", "66.0 minutes on 32 vCPUs, with 39 GiB"], "notes_on_the_results": {"doubts": ["In this method r²SCAN's two structures are level within 0.03 eV, so they probably aren't its own minimum and saddle, and its own barrier may be higher."]}}], "warnings_in_those_runs": {"correlation_precision": "With these settings, the correlated method runs partly below double precision."}, "structures": {"about": "r²SCAN's places in the smaller cell, in Å, of the atoms near the change, at the minimum and then at the saddle, where like atoms are paired by nearness. The saddle needn't lie beside the minimum, so the arrows needn't show a single hop, and an atom's periodic image may be nearer to the guest than the place that is shown. A star marks CCSD(T)'s region.", "unit_cell_ang": [[4.41, 0.0, 0.0], [0.0, 4.41, 0.0], [0.0, 0.0, 2.87]], "supercell_ang": [[0.0, 8.821, 5.74], [8.821, 0.0, -5.74], [0.0, 8.821, -5.74]], "atoms": ["Li* 0.00 0.00 0.00 → 0.00 0.00 -0.40", "O* 1.43 -0.92 -0.39 → 1.46 -0.95 -0.40", "O* -1.43 0.92 -0.39 → -1.46 0.95 -0.40", "O* 0.83 1.32 0.99 → 0.80 1.30 0.97", "O* -0.83 -1.32 0.99 → -0.80 -1.30 0.97", "O* -0.82 -1.33 -1.79 → -0.80 -1.30 -1.78", "O* 0.82 1.33 -1.79 → 0.80 1.30 -1.78", "Ge 0.00 -2.36 -0.42 → 0.00 -2.37 -0.40", "Ge 0.00 2.36 -0.42 → -0.01 2.37 -0.40", "Ge 2.31 -0.02 1.05 → 2.27 -0.02 1.04", "Ge -2.31 0.02 1.05 → -2.27 0.02 1.04", "Ge -2.24 0.01 -1.84 → -2.27 0.02 -1.85", "Ge 2.24 -0.01 -1.84 → 2.27 -0.02 -1.85", "O 1.37 -0.85 2.45 → 1.36 -0.86 2.45", "O -1.37 0.85 2.45 → -1.37 0.86 2.45", "O 3.07 0.86 -0.40 → 3.07 0.86 -0.40", "O -3.07 -0.86 -0.40 → -3.07 -0.86 -0.40", "O -1.35 0.86 -3.26 → -1.37 0.86 -3.26", "O 1.35 -0.86 -3.26 → 1.36 -0.86 -3.26"]}, "run_times": ["r²SCAN single point, in the DFT code, 2 runs (97 atoms): 10 s each on 16 vCPUs (AMD EPYC).", "HSE06 single point, in the DFT code, 2 runs (97 atoms): 46 s each on 16 vCPUs (AMD EPYC).", "RPA+ single point on r²SCAN's orbitals, in the DFT code, 2 runs (97 atoms): 1,581 to 1,665 s each on 32 vCPUs (AMD EPYC).", "RPA+ single point on HSE06's orbitals, in the DFT code, 2 runs (97 atoms): 1,805 to 2,007 s each on 32 vCPUs (AMD EPYC).", "CCSD(T) within RPA+ single point on HSE06's orbitals, in the DFT code, 2 runs (97 atoms): 3,962 to 4,297 s each on 32 vCPUs (AMD EPYC)."]}